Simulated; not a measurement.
{"material": "Al0.67Sc0.33N with Zn on 2.08% of the cation sites and Ti on 2.08% of the cation sites, stress-free", "wanted": "its permittivity, stiffness and piezoelectric constants", "series": ["Al0.67Sc0.33N with 1 X on cation sites and 1 Ti on cation sites, in a cell of 48 formula units, stress-free: the element X changes", "Al0.67Sc0.33N with 1 Zn on cation sites and 1 X on cation sites, in a cell of 48 formula units, stress-free: the element X changes", "Al0.67Sc0.33N with n Zn on cation sites and n Ti on cation sites, in a cell of 48 formula units, stress-free: the number n changes"], "method": "Plane-wave PAW DFT in our DFT code, at 0 K, in a neutral periodic cell of 48 formula units, Al30Sc16TiZnN48, with a smooth cutoff centred at 570 eV (510 in HSE06). Structures were searched with the learned potential PET-MAD, and relaxed on the forces of r²SCAN+rVV10. The cations are in one fixed quasi-random arrangement. The cell's a and c are relaxed, and it keeps its hexagonal shape. Values in r²SCAN, PBEsol, LDA and HSE06 are each relaxed again in that functional, on its own lattice. Gaps are between the last filled and the first empty level on four k-points that include Γ, after a search for lower electronic states. Optical permittivities and Born charges are by perturbation theory, on k-points that our DFT code refines. The ions' harmonic response, the stiffness and the Berry phases are by finite differences on the k-point (¼, ¼, ¼), and in HSE06 on those four points.", "definitions": "Permittivities are relative and at fixed strain, stiffnesses are at fixed field, and piezoelectric constants are the proper ones. All are those of one domain, with no part from moving walls, hopping defects or a change of phase. Axis 3 is c, from a cation to the anion that it bonds along c, and the tensors are averaged about it. d33f = e33/C33 and e31f = e31 − e33·C13/C33 are a clamped film's, kt² = e33²/(e33² + ε₀·ε33·C33), and the sound speed is the longitudinal one at open circuit. The effective polar frequency is that at which one vibration with all the Born charges' strength would give the ions' part of the permittivity. The shifts are means along axis 3, for a field or a strain along it, and linearity is tested only there. Coordinations are Hoppe's effective ones.", "known_errors": ["Mean errors of r²SCAN+rVV10 against measurements at room temperature, with marks that were set beforehand: undoped wurtzites' stiffness, 5% on 15 values (mark 10%); undoped wurtzites' piezoelectric constants, 17% on 6 values (mark 20%); undoped wurtzites' static permittivity, 8% on 5 values (mark 15%); AlScN's stiffness, 5% on 14 values (mark 10%) and 8% on 6 changes with doping (mark 50%); AlScN's piezoelectric constants e, 10% on 11 values (mark 20%) and 22% on 2 changes with doping (mark 50%); AlScN's piezoelectric constants d, 13% on 7 values (mark 30%); d33 in wurtzite alloys other than AlScN, 57% on 4 values (mark 30%), which misses; their gain in d33, 37% on 6 changes with doping (mark 50%); AlN alloys' coupling, 36% on 7 values (mark 30%) and 65% on 2 changes with doping (mark 50%), which misses; AlN alloys' sound speed, 6% on 5 values (mark 7%) and 20% on 3 changes with doping (mark 50%); AlN alloys' static permittivity, 19% on 8 values (mark 20%); wurtzites' optical permittivity, 12% on 11 values (mark 10%) and 37% on 5 changes with doping (mark 50%), which misses.", "For AlN and its alloys alone, the sizes were off by these amounts: static permittivity −35 to +15% (9 values); constants e −13 to +24% (14 values); constants d −22 to +28% (9 values); coupling −4 to +94% (7 values); stiffness −16 to +14% (19 values); optical permittivity −6 to −3% (3 values).", "Most alloys' measured values are films' or resonators', and laboratories differ by up to about half, so that error may not all be the method's. Strained films, GaN's piezoelectric constants and hosts other than AlN, GaN and ZnO weren't checked against measurements.", "Against denser k-meshes, in three alloys, the semilocal permittivities, stiffnesses and e33 moved by 0.2% at most, and the shears' e by under 2%.", "In 8 polar cells VASP, along our DFT code's patterns of shifts, differed on average by 12.6% in the ions' part of ε33, 1.2% in e33 and 0.3% in C33.", "In 12 nitride alloys, the standard deviation between two or three quasi-random arrangements was 0 to 8% in e33, 1 to 12% in d33f and 0 to 5% in ε33."], "phases": {"wurtzite": {"static_permittivity_33": {"r²SCAN+rVV10": 13.69, "r²SCAN": 13.61, "PBEsol": 14.8, "LDA": 14.7, "HSE06": 13.48}, "static_permittivity_11": {"r²SCAN+rVV10": 9.65, "r²SCAN": 9.69, "PBEsol": 10.23, "LDA": 10.04, "HSE06": 9.44}, "optical_permittivity_33": {"r²SCAN+rVV10": 5.38, "r²SCAN": 5.35, "PBEsol": 5.9, "LDA": 5.86, "HSE06": 5.09}, "optical_permittivity_11": {"r²SCAN+rVV10": 5.09, "r²SCAN": 5.07, "PBEsol": 5.54, "LDA": 5.5, "HSE06": 4.83}, "e33_C_per_m2": {"r²SCAN+rVV10": 2.66, "r²SCAN": 2.53, "PBEsol": 2.85, "LDA": 3.04, "HSE06": 2.65}, "e31_C_per_m2": {"r²SCAN+rVV10": -0.73, "r²SCAN": -0.69, "PBEsol": -0.76, "LDA": -0.81, "HSE06": -0.7}, "e15_C_per_m2": {"r²SCAN+rVV10": -0.24, "r²SCAN": -0.22, "PBEsol": -0.24, "LDA": -0.25, "HSE06": -0.22}, "d33_pm_per_V": {"r²SCAN+rVV10": 25.3, "r²SCAN": 22.7, "PBEsol": 34.3, "LDA": 38.7, "HSE06": 25.2}, "d31_pm_per_V": {"r²SCAN+rVV10": -8.9, "r²SCAN": -8.0, "PBEsol": -12.0, "LDA": -13.5, "HSE06": -8.8}, "d15_pm_per_V": {"r²SCAN+rVV10": -2.3, "r²SCAN": -2.2, "PBEsol": -2.5, "LDA": -2.5, "HSE06": -2.2}, "d33f_pm_per_V": {"r²SCAN+rVV10": 13.29, "r²SCAN": 12.4, "PBEsol": 16.2, "LDA": 17.15, "HSE06": 13.36}, "e31f_C_per_m2": {"r²SCAN+rVV10": -2.51, "r²SCAN": -2.31, "PBEsol": -2.9, "LDA": -3.23, "HSE06": -2.49}, "thickness_coupling_kt2_percent": {"r²SCAN+rVV10": 22.6, "r²SCAN": 20.7, "PBEsol": 26.0, "LDA": 28.6, "HSE06": 22.9}, "C33_GPa": {"r²SCAN+rVV10": 200, "r²SCAN": 204, "PBEsol": 176, "LDA": 177, "HSE06": 199}, "C11_GPa": {"r²SCAN+rVV10": 308, "r²SCAN": 307, "PBEsol": 291, "LDA": 306, "HSE06": 310}, "C12_GPa": {"r²SCAN+rVV10": 152, "r²SCAN": 148, "PBEsol": 150, "LDA": 161, "HSE06": 150}, "C13_GPa": {"r²SCAN+rVV10": 134, "r²SCAN": 131, "PBEsol": 132, "LDA": 142, "HSE06": 133}, "C44_GPa": {"r²SCAN+rVV10": 101, "r²SCAN": 100, "PBEsol": 95, "LDA": 100, "HSE06": 103}, "sound_speed_along_c_km_per_s": {"r²SCAN+rVV10": 8.63, "r²SCAN": 8.64, "PBEsol": 8.28, "LDA": 8.35, "HSE06": 8.63}, "gap_eV": {"r²SCAN+rVV10": 3.05, "r²SCAN": 3.06, "PBEsol": 2.72, "LDA": 2.69, "HSE06": 4.13}, "lattice_constants_A": {"r²SCAN+rVV10": [3.271, 4.989], "r²SCAN": [3.273, 5.01], "PBEsol": [3.278, 4.965], "LDA": [3.255, 4.907], "HSE06": [3.272, 4.991]}, "what_explains_them_in_r²SCAN+rVV10": {"c_over_a": 1.525, "mean_u": 0.3963, "least_and_most_buckling_of_a_column_A": [0.33, 0.62], "volume_per_cation_site_A3": 23.12, "density_g_per_cm3": 3.463, "by_element": {"Al": {"coordination": 4.0, "bond_A": 1.906, "bader_charge_e": 2.49, "born_charge_11_33_e": [2.66, 2.78], "shift_against_N_pm_per_MV_per_cm": 0.28, "shift_against_N_pm_per_percent_of_strain": 1.1}, "Sc": {"coordination": 4.0, "bond_A": 2.075, "bader_charge_e": 1.88, "born_charge_11_33_e": [3.0, 3.27], "shift_against_N_pm_per_MV_per_cm": 0.46, "shift_against_N_pm_per_percent_of_strain": 2.31}, "Zn": {"coordination": 4.0, "bond_A": 2.04, "bader_charge_e": 1.07, "born_charge_11_33_e": [1.77, 1.9], "shift_against_N_pm_per_MV_per_cm": 0.39, "shift_against_N_pm_per_percent_of_strain": 1.27}, "Ti": {"coordination": 4.0, "bond_A": 1.947, "bader_charge_e": 2.05, "born_charge_11_33_e": [3.47, 4.2], "shift_against_N_pm_per_MV_per_cm": 0.43, "shift_against_N_pm_per_percent_of_strain": 1.8}, "N": {"coordination": 3.8, "bond_A": 1.948, "bader_charge_e": -2.25, "born_charge_11_33_e": [-2.77, -2.96]}}, "largest_shear_stress_that_the_held_shape_leaves_GPa": 0.4, "effective_polar_frequency_11_33_per_cm": [608, 480], "ions'_part_of_the_permittivity_33": {"linear": 8.31, "between fields of ±1 MV/cm": 8.3}, "with_the_ions_clamped": {"e33_C_per_m2": -0.53, "C33_GPa": 358}, "ions'_part_of_e33_C_per_m2": {"linear": 3.19, "between strains of ±0.5%": 3.19}}}}, "changes": {"from": "AlN with Sc on 33.3% of the cation sites, stress-free", "the wurtzite phase's static permittivity along c": {"r²SCAN+rVV10": 0.76, "r²SCAN": 0.72, "PBEsol": 0.89, "LDA": 0.94, "HSE06": 0.7, "methods_agree_on_the_sign": "yes"}, "the wurtzite phase's e33, in C/m²": {"r²SCAN+rVV10": 0.14, "r²SCAN": 0.12, "PBEsol": 0.16, "LDA": 0.19, "HSE06": 0.12, "methods_agree_on_the_sign": "yes"}, "the wurtzite phase's d33 with its plane clamped, in pm/V": {"r²SCAN+rVV10": 1.23, "r²SCAN": 1.08, "PBEsol": 1.68, "LDA": 1.86, "HSE06": 1.19, "methods_agree_on_the_sign": "yes"}, "the wurtzite phase's thickness coupling kt², in %": {"r²SCAN+rVV10": 1.6, "r²SCAN": 1.4, "PBEsol": 2.0, "LDA": 2.2, "HSE06": 1.5, "methods_agree_on_the_sign": "yes"}, "the wurtzite phase's C33, in GPa": {"r²SCAN+rVV10": -9, "r²SCAN": -9, "PBEsol": -9, "LDA": -10, "HSE06": -9, "methods_agree_on_the_sign": "yes"}}, "r²SCAN+rVV10_structure_of_the_wurtzite_phase": {"cell_A": [[9.814, 0.0, 0.0], [0.0, 11.332, 0.0], [0.0, 0.0, 9.979]], "fractional_positions": {"Al": "0.9992 0.0094 0.0024; 0.1662 0.2439 0.0022; 0.9979 0.1609 0.2516; 0.9936 0.0065 0.5042; 0.1529 0.2533 0.5027; 0.9970 0.1663 0.7542; 0.1652 0.4110 0.7568; 0.1588 0.9267 0.2564; 0.9932 0.4966 0.5103; 0.9964 0.6724 0.7422; 0.1602 0.9207 0.7506; 0.3331 0.1693 0.2625; 0.5072 0.4088 0.2584; 0.5104 0.2487 0.4999; 0.3392 0.4961 0.0084; 0.5022 0.7471 0.9994; 0.5101 0.9199 0.2589; 0.5129 0.7504 0.5057; 0.5045 0.9124 0.7469; 0.8328 0.2443 0.0002; 0.6693 0.1616 0.2581; 0.6736 0.9975 0.5045; 0.8323 0.2446 0.5042; 0.6716 0.1608 0.7492; 0.6589 0.4985 0.9991; 0.8367 0.9219 0.2583; 0.6740 0.5038 0.5041; 0.8297 0.7513 0.5083; 0.6712 0.6726 0.7546; 0.8387 0.9223 0.7477", "Sc": "0.1596 0.4105 0.2388; 0.9964 0.4969 0.9827; 0.1607 0.7553 0.0037; 0.1570 0.7540 0.4868; 0.3337 0.9982 0.0042; 0.5013 0.2524 0.0016; 0.3365 0.9987 0.4851; 0.3295 0.1647 0.7343; 0.5019 0.4176 0.7403; 0.3401 0.6724 0.2421; 0.3307 0.4943 0.4863; 0.3319 0.6690 0.7459; 0.6701 0.9982 0.9969; 0.8307 0.4108 0.2540; 0.8352 0.7563 0.9916; 0.6722 0.6692 0.2447", "Zn": "0.9932 0.6699 0.2579", "Ti": "0.8302 0.4120 0.7411", "N": "0.9972 0.0030 0.1942; 0.1656 0.2303 0.1933; 0.9936 0.1676 0.4435; 0.1435 0.4119 0.4469; 0.9998 0.0066 0.6935; 0.1462 0.2553 0.6925; 0.9993 0.1724 0.9448; 0.1816 0.4072 0.9519; 0.9909 0.5032 0.1854; 0.1645 0.7658 0.2146; 0.9810 0.6561 0.4677; 0.1484 0.9315 0.4430; 0.0000 0.4987 0.7108; 0.1541 0.7597 0.7015; 0.0002 0.6667 0.9288; 0.1542 0.9294 0.9412; 0.3381 0.0029 0.2252; 0.5025 0.2443 0.2139; 0.3306 0.1860 0.4576; 0.5210 0.4116 0.4525; 0.3341 0.9842 0.6976; 0.5166 0.2419 0.6907; 0.3256 0.1697 0.9424; 0.4981 0.4258 0.9455; 0.3471 0.4880 0.2053; 0.5068 0.7683 0.1868; 0.3484 0.6746 0.4559; 0.5212 0.9095 0.4475; 0.3173 0.4921 0.6932; 0.5159 0.7525 0.6945; 0.3401 0.6594 0.9646; 0.5008 0.9026 0.9351; 0.6701 0.0023 0.2073; 0.8328 0.2349 0.1911; 0.6712 0.1621 0.4493; 0.8317 0.4112 0.4694; 0.6697 0.9985 0.6976; 0.8331 0.2419 0.6947; 0.6760 0.1703 0.9370; 0.8132 0.4054 0.9343; 0.6565 0.4903 0.1879; 0.8358 0.7683 0.1959; 0.6713 0.6654 0.4547; 0.8364 0.9172 0.4520; 0.6804 0.5124 0.6944; 0.8315 0.7566 0.7027; 0.6581 0.6589 0.9458; 0.8488 0.9299 0.9343"}}, "run_times": ["one phase's search with PET-MAD, and its r²SCAN+rVV10 relaxations in our DFT code, 2 runs (96 atoms): 110 to 237 s each on 8 vCPUs (AMD EPYC, Intel Xeon).", "r²SCAN+rVV10 relaxations and responses to fields and strains, for 1 phase, in our DFT code (96 atoms): 1,269 s on 16 vCPUs (Intel Xeon).", "the phases relaxed again in r²SCAN, in our DFT code, with steps from PET-MAD (96 atoms): 55 s on 8 vCPUs (Intel Xeon).", "r²SCAN relaxations and responses to fields and strains, for 1 phase, in our DFT code (96 atoms): 653 s on 16 vCPUs (Intel Xeon).", "the phases relaxed again in PBEsol, in our DFT code, with steps from PET-MAD (96 atoms): 45 s on 8 vCPUs (Intel Xeon).", "PBEsol relaxations and responses to fields and strains, for 1 phase, in our DFT code (96 atoms): 343 s on 16 vCPUs (AMD EPYC).", "the phases relaxed again in LDA, in our DFT code, with steps from PET-MAD (96 atoms): 67 s on 8 vCPUs (Intel Xeon).", "LDA relaxations and responses to fields and strains, for 1 phase, in our DFT code (96 atoms): 237 s on 16 vCPUs (AMD EPYC).", "HSE06 relaxations and responses to fields and strains, for 1 phase, in our DFT code (96 atoms): 4,359 s on 16 vCPUs (AMD EPYC)."]}